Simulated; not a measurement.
{"material": "amorphous Ta₇₄Bi₁₄Ti₁₂ oxide", "nominal_atomic_percent": {"Bi": 4.24, "O": 69.7, "Ta": 22.42, "Ti": 3.64}, "how_its_cells_were_made": "The learned potential PET-MAD-S 1.6 cooled 6 melts of about 99 atoms (starting temperature 4000 to 4400 K) at 88 to 98 K/ps, with its pressure corrected to DFT's, to 45% of their starting temperature, and then to 300 K in a few ps. VASP, in r²SCAN+rVV10 without spin, then relaxed each glass's atoms and volume at 0 K. Springs kept the hot anions from pairing. So fast a quench leaves more disorder than a real glass has, and the composition may really crystallise or unmix.", "cell": "Number 2 of 6. One cell's values scatter about the glass's.", "atoms_in_the_cell": {"Bi": 5, "O": 71, "Ta": 23, "Ti": 3}, "structure": {"method": "A learned potential's quench, last relaxed in r²SCAN+rVV10 by our DFT code.", "cubic_cell_side_angstrom": 11.22, "positions_angstrom": {"Bi": [[8.67, 8.21, 0.75], [7.98, 5.69, 5.31], [3.79, 1.64, 10.34], [6.45, 8.82, 7.56], [2.42, 4.24, 1.28]], "O": [[6.53, 2.12, 7.57], [3.5, 6.15, 3.21], [2.81, 8.54, 4.5], [7.55, 9.52, 5.87], [10.51, 8.68, 1.98], [0.97, 4.04, 10.41], [2.94, 10.0, 2.58], [2.93, 10.39, 6.09], [1.17, 10.62, 0.51], [4.52, 1.62, 5.97], [4.04, 8.11, 8.13], [2.9, 3.62, 3.4], [4.79, 11.0, 0.78], [1.09, 6.41, 4.34], [2.67, 6.21, 9.65], [1.49, 8.2, 6.93], [6.52, 4.47, 6.32], [8.13, 9.31, 3.09], [3.33, 6.38, 6.03], [0.94, 0.27, 3.09], [3.98, 3.95, 5.57], [5.36, 9.02, 10.24], [10.23, 7.46, 8.1], [4.4, 10.95, 8.47], [8.84, 0.5, 4.31], [0.4, 6.92, 10.91], [3.45, 0.65, 3.94], [1.46, 7.91, 2.17], [5.94, 3.27, 4.0], [10.05, 5.17, 9.62], [4.21, 3.59, 10.85], [0.68, 5.33, 7.67], [9.75, 6.36, 2.87], [0.36, 9.31, 4.56], [5.09, 8.95, 2.95], [0.65, 4.85, 2.18], [5.18, 6.44, 10.54], [7.52, 1.43, 1.72], [10.97, 2.78, 8.1], [6.28, 11.0, 3.5], [0.77, 0.49, 5.46], [9.79, 3.87, 0.84], [9.3, 4.98, 7.11], [10.2, 4.49, 4.73], [3.73, 7.76, 0.81], [7.53, 6.92, 7.2], [1.59, 0.74, 7.98], [10.88, 1.6, 10.84], [8.49, 2.58, 9.9], [10.23, 9.17, 10.84], [1.36, 4.03, 5.6], [10.87, 2.56, 3.02], [7.41, 4.99, 9.46], [8.23, 3.9, 2.95], [7.61, 10.14, 0.72], [6.41, 4.17, 0.82], [8.13, 7.61, 9.84], [10.65, 10.25, 7.2], [10.0, 7.56, 5.25], [2.15, 8.78, 10.28], [7.35, 10.67, 9.16], [9.18, 0.95, 7.85], [3.75, 2.34, 8.26], [9.95, 0.35, 2.08], [5.11, 8.74, 5.81], [4.89, 1.88, 2.33], [6.78, 7.18, 4.2], [1.91, 2.15, 1.14], [4.97, 4.58, 8.5], [10.4, 2.17, 5.77], [6.0, 1.27, 10.22]], "Ta": [[4.23, 2.45, 4.13], [3.72, 7.81, 10.01], [3.42, 0.63, 7.3], [6.63, 9.0, 4.3], [7.64, 1.32, 8.78], [5.7, 4.76, 10.27], [0.63, 8.69, 0.39], [10.14, 4.45, 2.81], [5.19, 3.47, 7.03], [0.47, 0.92, 1.21], [10.62, 1.07, 4.07], [0.87, 5.68, 9.51], [6.21, 10.55, 10.76], [10.18, 3.32, 10.39], [11.06, 0.93, 7.22], [3.44, 7.95, 2.6], [10.89, 4.06, 6.56], [2.56, 5.24, 4.76], [11.07, 7.63, 3.55], [2.05, 10.35, 4.35], [10.92, 8.46, 6.7], [6.72, 3.0, 2.24], [8.62, 6.28, 8.68]], "Ti": [[8.17, 11.14, 2.69], [4.63, 11.0, 2.6], [3.36, 8.17, 6.36]]}}, "density": {"method": "The volume that VASP's r²SCAN+rVV10 gave after the learned potential's quench.", "known_error": "It was 4% from the measured density (root mean square) in 45 oxide glasses and dense films.", "g_per_cm3": 7.62}, "thermal_conductivity": {"method": "Calculated by the harmonic theory of Allen and Feldman, in r²SCAN+rVV10 without spin, by our plane-wave PAW DFT code. That relaxed the cell's atoms again at its volume, to 0.003 eV/Å, and found its force constants by perturbation theory, at 500 eV and Γ. They were interpolated to 4×4×4 wavevectors, with the long-ranged forces of the Born charges. A mode's diffusivity sums its couplings to the others by the heat flux, and we gave that sum's delta function a Gaussian's standard deviation of 1 meV, which is four spacings of the lower half of the modes. The modes have Bose–Einstein statistics, and the structure is frozen at every temperature. Anharmonicity, the long free paths of sound waves, any electrons' heat and a film's interfaces are left out.", "known_error": "It usually reads low, and it failed its check on films. For about 55 bulk oxide glasses at room temperature, it gave a median 0.8 of the measured value, and 0.65 to 1.1 for eight in ten. About a quarter of those were measured as diffusivities, which we multiplied by our own heat capacities. For 19 oxide and nitride films the median was 0.8 too, but that range was 0.5 to 1.6, and it predicted the changes between one laboratory's films no better than assuming none. In–Zn and In–Ga–Zn oxides read 0.45 to 0.75, and no oxide of Hf or Zr could be checked. Other temperatures are nearly unchecked, and the cold values can be much lower still, as Si₃N₄'s was at 100 K.", "at_300_k_w_per_m_k": 0.673, "along_x_y_and_z_at_300_k_w_per_m_k": [0.659, 0.686, 0.674], "by_temperature_w_per_m_k": {"100 K": 0.349, "150 K": 0.469, "200 K": 0.558, "250 K": 0.624, "300 K": 0.673, "400 K": 0.737, "500 K": 0.774, "600 K": 0.797}}, "dielectric_response": {"method": "Perturbation theory in r²SCAN+rVV10 by our DFT code, on a shifted 2×2×2 mesh, with the ions' part from the harmonic modes at Γ. One soft mode can dominate that part in a cell.", "known_error": "These weren't themselves checked against measurements. In 356 oxide cells both constants were a median 2% above those of a method in VASP, whose static constant erred by about 25% against measured oxides. That one was 1.6 to 1.8 times too high for five of nine films with much La or Zr, and only 0.4 to 0.6 of the four highest measured constants, those of Nb₂O₅, SrTa₂O₆, LaLuO₃ and a bismuth borate.", "electronic_dielectric_constant": 4.59, "static_dielectric_constant": 22.0, "mean_born_charges_e": {"Bi": 4.43, "O": -2.56, "Ta": 6.23, "Ti": 5.32}}, "run_times": ["r²SCAN+rVV10 relaxation, perturbation theory with a field and Allen–Feldman sums in our DFT code (102 atoms): 701 s on 16 vCPUs (AMD EPYC)."]}